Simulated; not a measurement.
{"formula": "Na2YScS4", "space_group": "P2/m", "property": "band gap", "method": {"name": "HSE06, without phonons or spin–orbit coupling, but for the values that name the coupling", "program": "dft", "known_error": "In our tests on 150 semiconductors to which it gave 1 to 4 eV, HSE06 missed the measured gap by 0.3 eV on average, and was up to about 1 eV too narrow in ionic ones."}, "notes": ["Coordinates of k are in the reciprocal axes of the conventional cell."], "structure": {"cell": {"a": 6.706, "b": 3.871, "c": 6.964, "beta": 108.71}, "sites": [["Na", "1a", 0, 0, 0], ["Na", "1e", 0.5, 0.5, 0], ["Y", "1f", 0, 0.5, 0.5], ["Sc", "1g", 0.5, 0, 0.5], ["S", "2m", 0.2534, 0, 0.7256], ["S", "2n", 0.2708, 0.5, 0.2802]], "relaxed_in": "r²SCAN", "starting_structure": "a calculated one from the Alexandria database"}, "values": {"band_gap_eV": 2.93, "gap_type": "indirect, but nearly direct", "valence_top_at": "Γ", "conduction_bottom_at": "zone-boundary point k = (0.5, 0.5, −0.5)", "least_direct_gap_eV": 2.95, "least_direct_gap_at": "Γ", "band_gap_with_spin_orbit_eV": 2.9}, "ground_state": {"method": "r²SCAN", "program": "dft", "energy_above_hull_meV_per_atom": 13, "band_gap_eV": 2.28, "magnetic_order": "none"}, "notes_on_the_results": {"notes": ["The gap with spin–orbit coupling is HSE06's, less the 0.03 eV that the coupling takes from the gap in r²SCAN on this structure."]}, "run_times": {"this_property": ["HSE06 single point with band energies (8 atoms, 54 k-points, bands at 4 k-points): 14 s on 16 vCPUs (Intel Xeon).", "r²SCAN+SOC single point with band energies (8 atoms, 54 k-points, with a search for the band edges over many further k-points): 6 s on 16 vCPUs (Intel Xeon).", "Together these used 5.3 vCPU-minutes.", "Of these, the runs added for a study of the band edges with spin–orbit coupling (methods run: r²SCAN+SOC) used 96 vCPU-seconds.", "A calculation may also rest on runs that weren't added for it."]}}